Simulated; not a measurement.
{"formula": "MgZr2Co2", "space_group": "P4/mbm", "property": "plasma frequency and Fermi velocity", "method": {"name": "r²SCAN", "program": "The DFT code and BoltzTraP2 26.3.1", "known_error": "In our tests on 28 metals, its plasma frequencies missed the measured ones by 13% in the median and were mostly too high, most of all in the magnets Fe and FeSn, at 1.7 and 2.6 times the measured."}, "notes": ["BoltzTraP2 interpolated the bands from 1372 irreducible k-points. The sums over the Fermi surface are at 300 K, without spin–orbit coupling. The plasma frequency is Drude's, unscreened. All electrons are taken to have one mean free path λ, which isn't calculated. Correlations that make electrons heavier are left out.", "These are the figures of the magnetic order that is given, and can change much with that order.", "The remaining notes are on the crystal's structure and ground state.", "r²SCAN puts the magnetic metals Cr, Fe and Co too low in energy beside many of their compounds, so one that has been made can seem unstable, most of all where that element is among its competing phases.", "r²SCAN can give a metal moments that are too large, or that the real one lacks, and can choose the wrong order."], "values": {"plasma_frequency_eV": 2.39, "rms_fermi_velocity_1e5_m_per_s": 1.98, "resistivity_times_mean_free_path_1e-16_ohm_m2": 18.6, "lowest_plasma_frequency_eV": 2.26, "highest_plasma_frequency_eV": 2.46, "resistivity_times_mean_free_path_along_best_axis_1e-16_ohm_m2": 17.6, "resistivity_times_mean_free_path_along_worst_axis_1e-16_ohm_m2": 21.0}, "structure": {"cell": {"a": 7.324, "c": 3.201}, "sites": [["Mg", "2a", 0, 0, 0], ["Zr", "4h", 0.1615, 0.6615, 0.5], ["Co", "4g", 0.3677, 0.8677, 0]], "relaxed_in": "r²SCAN", "starting_structure": "a calculated one from the Open Quantum Materials Database"}, "ground_state": {"method": "r²SCAN", "program": "dft", "energy_above_hull_meV_per_atom": 112, "magnetic_order": "antiferromagnetic"}, "notes_on_the_results": {"notes": ["The plasma frequency is 2.46 eV in the ab plane and 2.26 along c, with a root mean square of 2.39. On their own k-mesh, these sums have 0.96 states per eV and atom at the Fermi level.", "The resistivity times λ is 17.6 × 10⁻¹⁶ Ω m² in the ab plane and 21.0 along c, with a harmonic mean of 18.6."]}, "run_times": {"this_property": ["r²SCAN single point with band energies, 9 runs (10 atoms, 500 k-points, spin-polarised): from 28 s (bands at 90 k-points) to 39 s (bands at 525 k-points) on 16 vCPUs (AMD EPYC), summing to 4.9 min.", "BoltzTraP2, band interpolation and Boltzmann transport, 4 runs (10 atoms, 14 bands): from 5 s (90 irreducible k-points) to 15 s (1,372 irreducible k-points) on 4 vCPUs (AMD EPYC), summing to 32 s.", "Together these used 81 vCPU-minutes."]}}